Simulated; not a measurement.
{"formula": "TlLuTe2", "space_group": "R-3m", "property": "point defect", "of": {"defect": "Zr on Lu's site"}, "method": {"name": "HSE06 supercell at one k-point, with the atoms held where r²SCAN+rVV10 left them after a search in PBEsol, and corrected for its size", "program": "VASP 6.6.1, with our DFT code for the band gap and the permittivities, our DFT code for the step to the valence-band top, and pydefect 0.10.1 for the correction", "known_error": "Twenty donors' levels were 0.13 eV from measured ones on average, but the eight deeper than 0.1 eV were 0.3 off and the worst 1.2. Any check of this hybrid's levels against measurement, here or in the notes, used r²SCAN's step from the supercell's highest filled level to the valence-band top. None was repeated with the hybrid's own step, which is used here. That step is calculated in our DFT code, and is taken to be the same in VASP."}, "notes": ["Charges from +1 to −1 were calculated, in a supercell of 48 atoms whose images lie 12.1 Å apart. There, at one mean-value k-point, away from Γ, VASP relaxed ten defect structures with PBEsol, and then, with r²SCAN+rVV10, the best at each charge that the defect held. A relaxation stops, often at its first step in the second functional, once it is predicted to gain under 4 meV more in the first or 8 meV in the second, and that gain is counted. One that runs out of steps may have up to 50 meV left. The size correction (after Kumagai and Oba) uses a static permittivity of 19 to 23 by axis.", "Where Zr has a partly filled d or f shell, its levels are less sure, since its structures and spins come from semilocal functionals, and a hybrid too can misplace such a shell.", "Each charge's spin was chosen at a k-point that splits degenerate levels, and in PBEsol unless another came close there, so a higher one may be the true one. Only the nearest neighbours are listed, so longer bonds may be left out.", "The remaining notes are on the crystal's structure and ground state.", "Without spin–orbit coupling, a narrow gap in r²SCAN+rVV10 of a compound of Sb, Te, Hg or Tl can be too wide as well as too narrow.", "With spin–orbit coupling a gap in r²SCAN+rVV10 is usually too narrow, so it needn't be nearer the real one than the gap without."], "values": {"host_band_gap_eV": 0.96, "stable_charges": [1, 0, -1], "transition_levels": [{"charges": "+1/0", "above_valence_band_eV": 0.23, "below_conduction_band_eV": 0.73}, {"charges": "0/-1", "above_valence_band_eV": 0.74, "below_conduction_band_eV": 0.22}]}, "structure": {"cell": {"a": 4.336, "c": 24.289}, "sites": [["Tl", "3a", 0, 0, 0], ["Lu", "3b", 0, 0, 0.5], ["Te", "6c", 0, 0, 0.2369]], "relaxed_in": "r²SCAN+rVV10", "starting_structure": "a calculated one from the Materials Project"}, "ground_state": {"method": "r²SCAN+rVV10", "program": "our DFT code", "energy_above_hull_meV_per_atom": 0, "magnetic_order": "none"}, "notes_on_the_results": {"notes": ["VASP then ran HSE06 on four of the defect's structures and on the perfect cell, with the atoms held. Those are the states that were stable in r²SCAN or might become so, with any other spin that lay lowest in PBEsol but that neither of the two could hold, and the hybrid hasn't tested any other charge. The valence-band top is the perfect cell's highest level, moved by HSE06's own step from its k-point to the true top, and the gap of 1.0 eV is HSE06's by our DFT code. These values leave out spin–orbit coupling, which narrows the ground state's gap by 0.14 eV. The step from the perfect cell's highest filled level to the valence-band top is 0.84 eV, by two HSE06 runs in our DFT code on r²SCAN+rVV10's structures: the perfect supercell at its one k-point, and the crystal's own cell on a k-mesh. Having only one k-point shifts that level, usually downwards through the exact exchange, and counting the step from it cancels that error.", "As the Fermi level rises through the gap, the defect's charge goes from +1 to 0, then −1. (+1/0) lies 0.23 eV above the valence-band top and 0.73 eV below the conduction-band bottom. (0/−1) lies 0.74 eV above the valence-band top and 0.22 eV below the conduction-band bottom.", "Counting from the valence-band top, the study from r²SCAN+rVV10's energies, in the same gap, has (+1/0) at 0.22 eV; (0/−1) at 0.61 eV.", "At a charge of +1, it has 6 Te at 2.94 Å, where Lu had 6 Te at 3.03 Å. At a charge of 0, with one unpaired electron and 84% of the atoms' spin on one Zr, it has 6 Te at 2.97 Å, where Lu had 6 Te at 3.03 Å. At a charge of −1, with two unpaired electrons and 75% of the atoms' spin on one Zr, it has 6 Te at 3.02 Å, where Lu had 6 Te at 3.03 Å."]}, "run_times": {"this_property": ["Our DFT code, r²SCAN single point, 2 runs (4 atoms): 6 s (81 k-points) and 7 s (338 k-points) on 4 vCPUs.", "Our DFT code, r²SCAN single point with band energies, 2 runs (4 atoms, 196 k-points): 7 s (bands at 14 k-points) and 10 s (bands at 99 k-points) on 4 vCPUs.", "Our DFT code, HSE06 single point with band energies (4 atoms, 108 k-points, bands at 3 k-points): 43 s on 16 vCPUs (Intel Xeon).", "Our DFT code, r²SCAN single point with band energies (4 atoms, 196 k-points, bands at 4 k-points): 11 s on 4 vCPUs (Intel Xeon).", "Our DFT code, r²SCAN DFPT Γ-point phonons, permittivity and Born charges with their ground state (4 atoms, 108 k-points, 256-point k-mesh for the density and further k-points of its own for the field's response): 3.2 min on 4 vCPUs (Intel Xeon).", "pydefect, finite-size charge corrections, 17 runs: 2 to 4 s each on 4 vCPUs (AMD EPYC), summing to 39 s.", "Our DFT code, HSE06 single point of the perfect supercell for the step to the valence-band top (48 atoms, 1 k-point): 16 s on 16 vCPUs (Intel Xeon).", "Our DFT code, HSE06 single point with band edges for the step to the valence-band top (4 atoms, 147 k-points): 7 s on 16 vCPUs (Intel Xeon).", "Its runs, timed or not, include those on the perfect crystal, and the semilocal search for the defect's structures."]}}